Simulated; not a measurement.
{"formula": "Ba2CdPoO6", "space_group": "Fm-3m", "property": "Bader charges", "method": {"name": "r²SCAN, with Bader's analysis of the density", "program": "our DFT code", "known_error": "In our tests on over 100 crystals, our DFT code's and VASP's mean charges of an element differed by 0.01 e in the median, and by about 0.3 e at most, in perchlorates, where our DFT code's match a calculation with all the electrons."}, "notes": ["A Bader charge is not an oxidation state: in a salt it's usually smaller, and in an alloy it also counts how the atoms share the space.", "Our own script averages the atoms' charges, and gives any maximum of the density on a bond between two like atoms of a non-metal or metalloid to those atoms.", "The values leave out spin–orbit coupling.", "The remaining notes are on the crystal's structure and ground state.", "Nearly all the compounds of Po from which the hull is built are copies of like elements' compounds, so a missing competing phase is likelier than usual.", "Without spin–orbit coupling, the gap in r²SCAN of a compound of Pb, Bi or Po can be far wider than the real one, as it is in PbTe and Bi₂Te₃."], "structure": {"cell": {"a": 8.54}, "sites": [["Ba", "8c", 0.25, 0.25, 0.25], ["Cd", "4a", 0, 0, 0], ["Po", "4b", 0.5, 0.5, 0.5], ["O", "24e", 0.2614, 0, 0]], "relaxed_in": "r²SCAN", "starting_structure": "a guess, made by putting other elements into another crystal's structure, with its cell estimated from like compounds, by learned potentials and a fit to DFT's volumes"}, "values": {"mean_charges_e": {"Ba": 1.62, "Cd": 1.4, "Po": 2.97, "O": -1.27}, "mean_basin_volumes_Å3": {"Ba": 23.6, "Cd": 12.9, "Po": 11.2, "O": 14.1}}, "ground_state": {"method": "r²SCAN", "program": "our DFT code", "energy_above_hull_meV_per_atom": 0, "magnetic_order": "none"}, "run_times": {"this_property": ["Our DFT code, r²SCAN single point with Bader charges (10 atoms, 6×6×6 k-mesh): 12 s on 4 vCPUs (Intel Xeon)."]}}